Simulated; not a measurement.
{"formula": "Mg2Pd3Hg", "space_group": "Cmmm", "property": "relaxed structure and formation energy", "method": {"name": "r²SCAN", "program": "our DFT code", "known_error": "On alloys and other crystals with few anions or none in our tests, it missed measured formation enthalpies by 0.05 eV per atom and volumes by 1.5% on average. Its competing phases and elements may have used any of our builds. Put on one zero, their energies agreed within 0.13 meV per atom in nine of ten, but about one magnetic run in fifty ended in another state."}, "notes": ["A learned potential took the relaxation's first steps, and DFT finished it. No distortion of lower symmetry was looked for, except any that an order of spins or orbitals brings, so the crystal may be unstable against one.", "The values with spin–orbit coupling rest on a further run, with no atom moved. All the others leave it out. In our tests on six compounds, our DFT code and VASP differed by 0.01 eV per atom on average in the coupling's effect on the formation energy.", "The hull is built from a list of measured and predicted phases of these elements, in the same method. Most of those were relaxed by a learned potential and then loosely by DFT, which in a few left the potential's cell as it was.", "In our tests the cohesive energies of 22 transition metals missed by 0.4 eV per atom on average, and a compound carries its elements' errors in proportion.", "The states at the Fermi level are averaged over about 0.1 eV.", "A label such as Pd1 counts that element's sites, in the structure's order.", "Our list of phases has no other structure of this formula, so none was compared."], "structure": {"cell": {"a": 4.224, "b": 12.734, "c": 3.628}, "sites": [["Mg", "4i", 0, 0.335, 0], ["Pd", "2c", 0.5, 0, 0.5], ["Pd", "4j", 0, 0.1718, 0.5], ["Hg", "2a", 0, 0, 0]], "relaxed_in": "r²SCAN", "before_relaxation": {"source": "a calculated one from the Alexandria database", "space_group": "Cmmm", "cell": {"a": 4.249, "b": 12.947, "c": 3.651}, "sites": [["Mg", "4i", 0, 0.335, 0], ["Pd", "2c", 0.5, 0, 0.5], ["Pd", "4j", 0, 0.1723, 0.5], ["Hg", "2a", 0, 0, 0]]}}, "values": {"formation_energy_eV_per_atom": -0.584, "energy_above_hull_meV_per_atom": 6, "cohesive_energy_eV_per_atom": 3.28, "band_gap_eV": 0.0, "states_at_fermi_level_per_eV_per_atom": 0.24, "unenhanced_sommerfeld_coefficient_mJ_per_K2_per_mol_of_atoms": 0.56, "density_g_per_cm3": 9.68, "volume_Å3_per_atom": 16.26, "magnetic_order": "none", "formation_energy_with_spin_orbit_eV_per_atom": -0.597, "band_gap_with_spin_orbit_eV": 0.0, "states_at_fermi_level_with_spin_orbit_per_eV_per_atom": 0.24, "dimensions_of_bonding": 3, "is_polar": false, "nearest_neighbours_Å": {"Mg–Pd": 2.76, "Pd–Hg": 2.78}, "neighbours": {"Mg": "8 Pd (2 at 2.76, 2 at 2.78 and 4 at 2.79 Å), 2 Hg at 2.98 Å and 2 Mg at 3.02 Å [cuboctahedron]", "Pd1": "4 Mg at 2.78 Å, 4 Hg at 2.78 Å and 4 Pd at 3.04 Å [cuboctahedron]", "Pd2": "6 Mg (2 at 2.76 and 4 at 2.79 Å), 2 Hg at 2.84 Å and 4 Pd (2 at 2.90 and 2 at 3.04 Å) [cuboctahedron]", "Hg": "8 Pd (4 at 2.78 and 4 at 2.84 Å) and 4 Mg at 2.98 Å [cuboctahedron]"}, "shortest_distances_of_other_pairs_Å": {"Hg–Hg": 3.63}, "lowest_mixture_of_other_formulas": [{"formula": "MgPd2Hg", "space_group": "P4/mmm", "share_of_atoms": 0.667, "formation_energy_eV_per_atom": -0.526, "structure_is_from": "OQMD"}, {"formula": "MgPd", "space_group": "Pm-3m", "share_of_atoms": 0.333, "formation_energy_eV_per_atom": -0.717, "structure_is_from": "the Materials Project"}], "energy_above_that_mixture_meV_per_atom": 6}, "notes_on_the_results": {"notes": ["The formation energy is relative to hcp Mg, fcc Pd (ferromagnetic in r²SCAN, unlike the real metal; the moments lower that metal by about 10 meV per Pd atom) and solid Hg.", "The relaxed crystal is itself among the listed phases, one from Alexandria.", "No lower state came from starting with parallel spins."]}, "run_times": {"relaxation_and_ground_state": ["The learned potential PET-MAD, first guess at the structure, which DFT may not use (6 atoms): 10 s on 4 vCPUs (AMD EPYC).", "Our DFT code, r²SCAN single point, 5 runs (6 atoms): from 6 s (336 k-points, light settings) to 14 s (864 k-points) on 4 vCPUs, summing to 49 s.", "Our DFT code, r²SCAN relaxation (6 atoms, 384 k-points, 5 steps): 15 s on 4 vCPUs (Intel Xeon).", "Our DFT code, r²SCAN single point with band energies (6 atoms, 432 k-points, bands at 358 k-points): 10 s on 16 vCPUs (Intel Xeon).", "Our DFT code, r²SCAN single point with density of states (6 atoms, 192 k-points, 1,536-point k-mesh for the density of states): 11 s on 4 vCPUs (Intel Xeon).", "Our DFT code, r²SCAN+SOC single point with density of states (6 atoms, 192 k-points, 1,536-point k-mesh for the density of states): 41 s on 16 vCPUs (Intel Xeon).", "Together these used 19 vCPU-minutes."]}}